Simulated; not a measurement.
{"formula": "La2ZnPdO6", "space_group": "P2_1/c", "property": "point defect", "of": {"defect": "Zn vacancy"}, "method": {"name": "HSE06 supercell at one k-point, with the atoms held where r²SCAN left them after a search in PBEsol, and corrected for its size", "program": "VASP 6.6.1, with our DFT code for the band gap and the permittivities, and pydefect 0.10.1 for the correction", "known_error": "This sort of defect wasn't checked systematically, but donors' levels deeper than 0.1 eV were 0.3 eV from measured ones on average, and anion vacancies' 0.5 eV; it binds localised holes less deeply than our study in r²SCAN, by up to 2 eV in the widest gaps."}, "notes": ["Charges from +2 to −2 were calculated, in a supercell of 80 atoms whose images lie 11.2 Å apart. There, at one mean-value k-point, away from Γ, VASP relaxed 33 defect structures with PBEsol, and then, with r²SCAN, the best at each charge that the defect held. A relaxation stops, often at its first step in the second functional, once it is predicted to gain under 4 meV more in the first or 8 meV in the second, and that gain is counted. One that runs out of steps may have up to 50 meV left. The size correction (after Kumagai and Oba) uses a static permittivity of 22 to 23 by axis.", "At a charge of 0 or above, the vacancy's holes can bond the anions around it in many ways. So further starting structures brought those anions together, or moved one towards the empty site. The most promising new structures, if any, were also relaxed in r²SCAN, and count where it finds them clearly lower. A still lower one isn't ruled out.", "Only the nearest neighbours are listed, so longer bonds may be left out.", "In such a compound of Pd, HSE06's gap may be too wide as well as too narrow, and the levels' depths err with it.", "The remaining notes are on the crystal's structure and ground state.", "The gap of an oxide of Zn, Cd, In or tetravalent Sn in r²SCAN is often half the real one."], "caution": "Some of these results are doubtful; see the notes after them.", "structure": {"cell": {"a": 5.583, "b": 5.652, "c": 9.673, "beta": 125.22}, "sites": [["La", "4e", 0.2594, 0.0451, 0.7496], ["Zn", "2a", 0, 0, 0], ["Pd", "2d", 0.5, 0, 0.5], ["O", "4e", 0.169, 0.0186, 0.253], ["O", "4e", 0.2573, 0.7064, 0.0448], ["O", "4e", 0.3409, 0.213, 0.0456]], "relaxed_in": "r²SCAN", "starting_structure": "a calculated one from the Alexandria database"}, "values": {"host_band_gap_eV": 2.94, "stable_charges": null, "transition_levels": [{"charges": "+1/-2", "above_valence_band_eV": null, "below_conduction_band_eV": null}]}, "ground_state": {"method": "r²SCAN", "program": "our DFT code", "energy_above_hull_meV_per_atom": 0, "magnetic_order": "none"}, "notes_on_the_results": {"notes": ["VASP then ran HSE06 on three of the defect's structures and on the perfect cell, with the atoms held. Those are the states that were stable in r²SCAN or might become so, and the hybrid hasn't tested any other charge. The valence-band top is the perfect cell's highest level, moved by r²SCAN's step from its k-point to the true top, and the gap of 2.9 eV is HSE06's by our DFT code.", "As the Fermi level rises through the gap, the defect's charge seems to go from +1 to −2. (+1/−2) isn't settled: at a charge of 0, a further hole may well be held like the one before it, but this method can't show by how much. The charge of +1 may not be stable at all, since the state at a charge of 0 may lie lower.", "Counting from the valence-band top, the study from r²SCAN's energies, in the same gap, has (+1/−1) unsettled at 0.25 eV; (−1/−2) at 0.47 eV. That study's energy at a charge of −1 isn't plain r²SCAN's, whose self-interaction tends to spread a carrier. The trapped hole's energy is taken from its orbital, as calculated in the same structure without that carrier. Not all of that study's levels are settled.", "At a charge of −2, its 6 nearest O (at first 2.07 Å away) move about 0.05 Å outwards. At a charge of +1, with one unpaired electron and 83% of the atoms' spin on one Pd and one O, one O atom nearby moves 1.7 Å, and then has 2 O at 1.48 Å.", "At a charge of +1, HSE06 leaves a force of 1.7 eV/Å, net of any in the perfect cell, on an atom, so that state might gain up to some tenths of an eV by relaxing. With self-interaction taken out, the study in r²SCAN traps a hole 0.47 eV from the valence-band top, at a charge of −1. Methods can differ by half an eV or more on such a carrier, even on one structure.", "These further numbers aren't settled. By HSE06's own states, at +1, −1 and −2, (+1/−2) lies 0.32 eV above the valence-band top."]}, "run_times": {"this_property": ["Our DFT code, r²SCAN single point (20 atoms, 36 k-points): 16 s on 4 vCPUs (Intel Xeon).", "Our DFT code, HSE06 single point (20 atoms, 32 k-points): 1.9 min on 16 vCPUs (Intel Xeon).", "Our DFT code, r²SCAN single point with band energies (20 atoms, 72 k-points, bands at 4 k-points): 24 s on 4 vCPUs (Intel Xeon).", "Our DFT code, r²SCAN DFPT Γ-point phonons, permittivity and Born charges with their ground state (20 atoms, 75 k-points, further k-points of its own for the field's response): 82 s on 16 vCPUs (Intel Xeon).", "pydefect, finite-size charge corrections, 34 runs: 1 to 3 s each on 4 vCPUs, summing to 75 s.", "Its runs, timed or not, include those on the perfect crystal, and the semilocal search for the defect's structures."]}}